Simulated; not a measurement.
{"formula": "MoAgZn2", "space_group": "P4/mmm", "property": "optical response and colour of a metal", "method": {"name": "r²SCAN", "program": "our DFT code", "known_error": "In our tests on 21 metals, its reflectance near 633 nm missed the measured one by 4 percentage points in the median, but by 19 to 28 in copper, TiN and AuAl₂, and in an earlier test by 38 in VN."}, "notes": ["The spectrum is that of independent particles, without local fields or spin–orbit coupling. The free electrons' damping isn't calculated, but taken as 0.1 eV. The transitions between bands are smeared by 0.1 eV, and their lifetimes, which would smooth peaks and dips, are left out.", "A reflectance is a flat surface's at normal incidence, and the colour is that of its mirror reflection in daylight. They and ε are means over polarisations. The film is free-standing and has that mean ε, and the sunlight is AM1.5G. The sphere is far smaller than the wavelength, and a value for a range is a mean over photon energy. The dip is the lowest clear local minimum from 390 to 750 nm, and its place is only rough.", "r²SCAN puts the filled d bands of Ag too high, so any transitions from them begin too low, in a true metal by some tenths of an eV.", "The lowest plasmon is taken as the first energy at which ε₁ rises through zero with an ε₂ under 2, or under 5 if that zero is sharp. The strongest peak of energy loss can lie far higher. Over 8 eV ε₁ often grazes zero, so the plasmon can be many eV wide, and another zero could have counted. Its energy hasn't been tested against measurement."], "values": {"unscreened_plasma_energy_of_free_electrons_eV": 5.94, "least_unscreened_plasma_energy_over_polarisations_eV": 5.33, "polarisation_of_plasmon_and_onset": "across c", "lowest_plasmon_eV": 14.72, "interband_onset_eV": null, "reflectance_percent": {"450 nm": 55, "550 nm": 56, "633 nm": 56, "650 nm": 56}, "permittivity_at_633_nm": {"ε1": 0.14, "ε2": 22}, "dip_in_reflectance": {"wavelength_nm": 580, "reflectance_percent": 54}, "interband_ε2": {"0.5 eV": 15, "0.75 eV": 23, "1 eV": 24, "1.25 eV": 32, "1.5 eV": 30, "2 eV": 21, "3 eV": 18, "5 eV": 8.7}, "colour_CIELAB": {"L*": 79, "a*": -1, "b*": 0, "C*": 1}, "sunlight_absorbed_by_an_opaque_piece_percent": 39, "daylight_through_a_10_nm_film_percent": 19, "width_of_hyperbolic_range_eV": 0.0, "absorption_of_a_small_sphere_in_water_um2_per_um3": {"400 to 700 nm": 13, "700 to 1350 nm": 5.0}, "mean_interband_ε2_from_800_to_2500_nm": 26}, "structure": {"cell": {"a": 2.7, "c": 8.214}, "sites": [["Mo", "1a", 0, 0, 0], ["Ag", "1b", 0, 0, 0.5], ["Zn", "2h", 0.5, 0.5, 0.247]], "relaxed_in": "r²SCAN", "starting_structure": "a calculated one from the Alexandria database"}, "ground_state": {"method": "r²SCAN", "program": "our DFT code", "energy_above_hull_meV_per_atom": 92, "magnetic_order": "none"}, "repeats": [{"of": "a metal's optical spectrum", "report": ["Where the record gives no value, any figure that this repeat has for it isn't a value either.", "Optical spectrum by independent particles, in VASP with r²SCAN, on the structure that r²SCAN relaxed in our DFT code, without local fields or spin–orbit coupling. It takes from our DFT code what the highest bands add to ε₁. The free electrons' damping isn't calculated, but taken as 0.1 eV. VASP smears the transitions by 0.18 eV, against 0.1 in our DFT code, so more of the lowest ones' absorption can show at 0.5 eV.", "The free electrons' plasma energy is 5.97 eV (6.3 across c and 5.2 along c). The plasmon is given for light polarised across c, where the crystal conducts best. That polarisation's ε₁ first rises through zero at 1.67 eV, but with an ε₂ of 21 that is too damped to count as a plasmon. The lowest zero that is sharp, or has little loss, is the plasmon at 14.72 eV.", "The transitions between bands give a mean ε₂ of 19 at 0.5 eV, 25 at 1 eV, 21 at 2 eV, 18 at 3 eV and 8.6 at 5 eV. Up to 8 eV, it has a peak of 33 at 1.3 eV. For light polarised across c, their ε₂ is already over 1 at 0.3 eV, the lowest energy that is looked at, so no onset is given. A clear window, in which it stays under 1 just above the plasmon, is looked for only where the plasmon lies under 5 eV.", "At 633 nm (1.96 eV) the mean ε is 0.90 + 22i, which carries no surface plasmon at this wavelength, so that the quality −ε₁/ε₂ counts as 0, and a flat surface reflects 55%, as a mean over polarisations. By axis, ε is 3.9 + 23i across c and −5.1 + 19i along c. By axis it reflects 54% across c and 59% along c, a contrast of 5 points.", "It reflects 56% at 450 nm, 55% at 550 nm and 55% at 650 nm, with a dip to 54% at 579 nm. In daylight that is a lightness L* of 79, with a* = 0 (red is positive and green negative) and b* = −1 (yellow is positive and blue negative), for a chroma of 1.", "An opaque piece absorbs 39% of sunlight (AM1.5G), and a free film 10 nm thick, with its ε averaged over directions, would pass 19% of daylight.", "A sphere of it in water, far smaller than the wavelength, has a cross-section for absorption, in μm² for each μm³, of 12 from 400 to 700 nm and 5.0 from 700 to 1350 nm, as means over photon energy. It has no strong, clear peak between 0.5 and 5 eV, but rises to 62 by 5 eV. The sphere's plasmon needs ε₁ near −3.5 and a small ε₂.", "From 800 to 2500 nm the transitions between bands give a mean ε₂ of 26. Within that range their ε₂ is 19 at 0.5 eV, 22 at 0.75 eV, 25 at 1 eV, 32 at 1.25 eV and 30 at 1.5 eV.", "From 1.68 eV to 2.40 eV, ε₁ is negative for one polarisation and positive for another, and that is the widest of several such stretches. But to count as hyperbolic it has to be larger in size than ε₂ in both, and no such range is 0.05 eV wide. Within that stretch it comes nearest at 1.89 eV, where ε is 3.9 + 22i across c and −6.5 + 20i along c.", "These values are from the mean of the spectra on several k-meshes, whose plasma energies are 5.9, 6.0 and 6.0 eV."]}], "notes_on_the_results": {"notes": ["The free electrons' plasma energy is 5.94 eV (6.2 across c and 5.3 along c). The plasmon is given for light polarised across c, where the crystal conducts best. That polarisation's ε₁ first rises through zero at 1.64 eV, but with an ε₂ of 21 that is too damped to count as a plasmon. The lowest zero that is sharp, or has little loss, is the plasmon at 14.72 eV.", "Up to 8 eV, the mean ε₂ of the transitions between bands has a local peak of 37 at 1.4 eV. For light polarised across c, the ε₂ of the transitions between bands is already over 1 at 0.3 eV, the lowest energy that is looked at, so no onset is given. A clear window, in which it stays under 1 just above the plasmon, is looked for only where the plasmon lies under 5 eV.", "At 633 nm, by axis, ε is 2.9 + 24i across c and −5.3 + 19i along c. Depending on the polarisation, it reflects 55% across c and 59% along c, a contrast of 4 points.", "The absorption of a small sphere of it in water has no strong, clear peak between 0.5 and 5 eV, but rises to 61 μm² per μm³ by 5 eV. The sphere's plasmon needs ε₁ near −3.5 and a small ε₂.", "From 1.65 eV to 2.35 eV, ε₁ is negative for one polarisation and positive for another, and that is the widest of several such stretches. But to count as hyperbolic it has to be larger in size than ε₂ in both, and no such range is 0.05 eV wide. Within that stretch it comes nearest at 2.13 eV, where ε is 4.3 + 23i across c and −3.4 + 18i along c."]}, "run_times": {"this_property": ["Our DFT code, r²SCAN single point with independent-particle optics (4 atoms, 968 k-points, 484-point k-mesh for the optics, 53 bands, k·p interpolation between the k-points): 48 s on 4 vCPUs (Intel Xeon)."]}}